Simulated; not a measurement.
{"formula": "CdZnSe2", "space_group": "Pmn2_1", "property": "point defect", "of": {"defect": "Se vacancy", "site": ["Se", "2a", 0, 0.1042, 0.6106]}, "method": {"name": "r²SCAN+rVV10 supercell at one k-point, searched from several starting structures in PBEsol, corrected for its size, and set against HSE06's band edges", "program": "VASP 6.6.1, with our DFT code for the band edges and the permittivity, and pydefect 0.10.1 for the correction", "known_error": "Seven anion vacancies' levels were 0.6 eV from measured ones on average; formation energies were 0.5 eV off for Schottky and Frenkel pairs, nearly all in halides, and a like calculation of neutral oxygen vacancies was 0.8 eV off."}, "notes": ["Charges from +2 to −2 were calculated, in a supercell of 48 atoms whose images lie 9.9 Å apart. There, at one mean-value k-point, away from Γ, VASP relaxed 14 defect structures with PBEsol, and then, with r²SCAN+rVV10, the best at each charge that the defect held. A relaxation stops, often at its first step in the second functional, once it is predicted to gain under 4 meV more in the first or 8 meV in the second, and that gain is counted. One that runs out of steps may have up to 50 meV left. The size correction (after Kumagai and Oba) uses a static permittivity of 9.4 to 9.8 by axis. Of two sites it is on the one that is lowest at a charge of +2, by 0.21 eV in PBEsol. Its other charges were started only there, and on another site its levels may differ.", "The remaining notes are on the crystal's structure and ground state.", "The gap in r²SCAN+rVV10 is typically 20 to 30% too narrow, by our tests."], "structure": {"cell": {"a": 4.119, "b": 7.26, "c": 6.751}, "sites": [["Cd", "2a", 0, 0.0935, 0], ["Zn", "2a", 0, 0.4228, 0.4973], ["Se", "2a", 0, 0.1042, 0.6106], ["Se", "2a", 0, 0.4351, 0.1325]], "relaxed_in": "r²SCAN+rVV10", "starting_structure": "a calculated one from the Alexandria database"}, "values": {"host_band_gap_eV": 1.85, "stable_charges": [2, 0], "transition_levels": [{"charges": "+2/0", "above_valence_band_eV": 0.52, "below_conduction_band_eV": 1.33}], "formation_energy_with_fermi_level_at_valence_band_top_eV": {"+2": -0.07, "+1": 0.91, "0": 0.97, "-1": 3.26, "-2": 5.5}, "formation_energy_with_fermi_level_in_mid_gap_eV": 0.97, "growth_for_these_energies": {"favours_the_defect": "most", "chemical_potentials_from_elements_at_0_K_eV": {"Se": -1.45}, "in_equilibrium_with": ["the phases into which the crystal would decompose, in its place", "elemental Cd", "solid CdSe from the Materials Project"]}, "opposite_growth": {"chemical_potentials_from_elements_at_0_K_eV": {"Se": 0.0}, "in_equilibrium_with": ["the phases into which the crystal would decompose, in its place", "elemental Se"], "adds_to_formation_energy_eV": 1.45}, "capture_of_a_carrier": {"charge_before": 1, "captures": "hole", "zero_phonon_line_eV": 0.98, "relaxation_energy_eV": 1.14, "mean_phonon_energy_meV": 8, "huang_rhys_factor": 144.0, "classical_barrier_to_nonradiative_capture_eV": 0.01, "emission_peak_if_radiative_eV": null, "emission_width_at_300_K_eV": null}}, "ground_state": {"method": "r²SCAN+rVV10", "program": "our DFT code", "energy_above_hull_meV_per_atom": 17, "magnetic_order": "none"}, "notes_on_the_results": {"notes": ["Aligned by the mean electrostatic potential, HSE06's valence-band top lies 0.29 eV below r²SCAN+rVV10's, and its conduction-band bottom 0.25 eV above r²SCAN+rVV10's, whose gap is 1.31 eV with the supercell's settings. Unless it is said below, a deep level stays put while those edges move, so its depth changes by that edge's shift.", "The level (+2/0) takes more than one electron at once (negative U), and there the charge +1 lies 0.46 eV higher. No negative state was found to be stable in the gap (though the crossing (0/−1) lies only 0.44 eV inside the conduction band).", "At a charge of +2, its nearest Zn (at first 2.44 Å away) moves about 0.55 Å outwards, and its 3 nearest Cd (at first 2.62 Å away) move about 0.55 Å outwards. At a charge of 0, its nearest Zn (at first 2.44 Å away) moves about 0.5 Å outwards, and its 3 nearest Cd (at first 2.62 Å away) move about 0.65 Å inwards.", "These energies put the crystal 17 meV per atom above its competing phases of other formulas, which is within the functional's error, so it is taken as level with them, which narrows the chemical potentials' range or fixes them.", "At a charge of +1 the defect can capture a hole from the valence-band top, which frees 0.98 eV. The atoms then move, by 14.5 amu^½ Å in mass-weighted distance, and give 1.14 eV to phonons, which is more than that, so it gives off no light. Of that relaxation, 0.08 eV is the correction for the cell's size, mostly for the ions' polarisation beyond it. The motion and its forces are only those within the cell. By the forces that set off that motion, the phonons' mean energy is 8 meV, and so the Huang–Rhys factor is 144. The two states' parabolas cross 0.01 eV up, which is the classical barrier to capture without light. Any error in HSE06's gap passes into these energies. This capture is at the level (+2/+1), 0.98 eV above the valence-band top and 0.87 eV below the conduction-band bottom. That isn't among the levels above, since the state at a charge of +1 misses being stable by 0.46 eV where it comes nearest. In that state, with one unpaired electron and 42% of the atoms' spin on two Cd, its nearest Zn (at first 2.44 Å away) moves about 0.5 Å outwards, and its 3 nearest Cd (at first 2.62 Å away) move by up to 0.4 Å outwards and 0.4 Å inwards. Stiff modes rule the phonons' mean energy, so the Huang–Rhys factor is a lower bound. In our tests in GaN, this method's emission peaks were 0.15 to 0.9 eV too low.", "With the Fermi level less than 0.04 eV above the valence-band top its energy is below zero, so it would form until it had pushed the Fermi level back.", "The remaining notes are on the crystal's structure and ground state.", "Another structure of this formula, one built by analogy in space group I-42d, lies 13 meV per atom below the crystal."]}, "run_times": {"this_property": ["Our DFT code, r²SCAN single point, 2 runs (8 atoms): 6 s (54 k-points) and 13 s (180 k-points) on 4 vCPUs (AMD EPYC).", "Our DFT code, r²SCAN single point with band energies, 3 runs (8 atoms): from 7 s (54 k-points, bands at 4 k-points) to 16 s (108 k-points, bands at 4 k-points) on 4 vCPUs (AMD EPYC), summing to 36 s.", "Our DFT code, HSE06 single point (8 atoms, 108 k-points): 83 s on 16 vCPUs (AMD EPYC).", "Our DFT code, r²SCAN DFPT Γ-point phonons, permittivity and Born charges with their ground state (8 atoms, 128 k-points, further k-points of its own for the field's response): 2.5 min on 16 vCPUs (AMD EPYC).", "pydefect, finite-size charge corrections, 17 runs: 2 s each on 4 vCPUs (Intel Xeon), summing to 34 s.", "Its runs, timed or not, include those on the perfect crystal, and any on an element, but not those behind its hull of competing phases."]}}